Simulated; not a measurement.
{"series": "X–H + H in a bond of the channel → bare X + H₂, in a cell of charge −1 (X is the site's own atom), at the dangling bond that H131 leaves in a stack of nitrided SiO₂ on Si(110), and in stacks of the same bonding, by the channel's share of Ge", "what_changes": "the channel's share of Ge", "about": "These values are gathered from the members' own records, and the series may have further members that aren't given here. A pair of members is compared in the methods that have both. The methods disagree on it if two put it in opposite orders, each by more than any stated margin, and it's otherwise too close to tell if one is within that margin. Signs are counted likewise. A percentage is null where the mean size is within the margin. Agreement between methods doesn't show that they're right.", "quantities": [{"quantity": "the barrier from the start, in eV", "methods_and_checks": ["Plane-wave PAW DFT, with waves that fade out about a cutoff of 510 eV and end at 561, the one k-point (¼, ¼, ¼) and 0.01 eV of Gaussian smearing. A learned potential proposed each route, and r²SCAN and HSE06 each relaxed its ends and its elastic band, unless a member's note says otherwise. The other hybrids are single points on HSE06's path, and the other functionals on r²SCAN's. Each member has its own lowest route, so the partner atoms can differ, as well as what the series changes. A route has a start and an end. Each is this route's own local minimum, with the reactants or the products side by side, and their lowest form can lie well under it. A site alone was relaxed once from the clean stack's structure, with no search for lower forms. Against 10 measured activation energies of H₂'s reaction with dangling bonds and of the H's loss, with zero-point terms, HSE06 was 0.35 eV off on average (16% of their size). That missed our marks, but beat predicting no change between like cases. The others' mean misses were: HISS 0.36 eV (17%), r²SCAN 0.39 eV (18%). At the Si and Ge of a channel, its barriers counted from H₂ in the gas were on average 0.33 eV too low (21%), and its energies to free an H atom 0.48 eV too high (18%). Some of the measured barriers count from H₂ dissolved in the oxide, which could move that first error by 0.1 eV (6%) either way. Those are all in Si, SiGe, SiC or SiO₂, and no other material's, passivant's or step's energy was checked."], "members": [{"member": "0%: a dangling bond on N, backed by two Si, with Si", "note": "In HSE06 and r²SCAN H237 starts on Si4 alone, and not midway in a bond.", "HSE06": 1.3, "HISS": 1.4, "r²SCAN": 1.22}, {"member": "25%: a dangling bond on N, backed by two Si, with Si₀.₇₅Ge₀.₂₅", "note": "In HSE06 and r²SCAN H237 starts on Si4 alone, and not midway in a bond.", "HSE06": 1.28, "HISS": 1.38, "r²SCAN": 1.2}], "agreement": {"margin": 0.05, "all methods": {"on_each_member's_sign": {"agree": 2, "disagree": 0}, "on_each_pair's_order": {"agree": 0, "disagree": 0, "too_close_to_tell": 1}}, "HISS against HSE06": {"on_each_member's_sign": {"agree": 2, "disagree": 0}, "on_each_pair's_order": {"agree": 0, "disagree": 0, "too_close_to_tell": 1}, "mean_difference": 0.1, "mean_absolute_difference_as_percent_of_the_mean_size": 7.8, "mean_absolute_difference_in_changes_between_members_as_percent_of_their_mean_size": null}, "r²SCAN against HSE06": {"on_each_member's_sign": {"agree": 2, "disagree": 0}, "on_each_pair's_order": {"agree": 0, "disagree": 0, "too_close_to_tell": 1}, "mean_difference": -0.08, "mean_absolute_difference_as_percent_of_the_mean_size": 6.2, "mean_absolute_difference_in_changes_between_members_as_percent_of_their_mean_size": null}}}, {"quantity": "the reverse barrier, in eV", "methods_and_checks": ["Plane-wave PAW DFT, with waves that fade out about a cutoff of 510 eV and end at 561, the one k-point (¼, ¼, ¼) and 0.01 eV of Gaussian smearing. A learned potential proposed each route, and r²SCAN and HSE06 each relaxed its ends and its elastic band, unless a member's note says otherwise. The other hybrids are single points on HSE06's path, and the other functionals on r²SCAN's. Each member has its own lowest route, so the partner atoms can differ, as well as what the series changes. A route has a start and an end. Each is this route's own local minimum, with the reactants or the products side by side, and their lowest form can lie well under it. A site alone was relaxed once from the clean stack's structure, with no search for lower forms. Against 10 measured activation energies of H₂'s reaction with dangling bonds and of the H's loss, with zero-point terms, HSE06 was 0.35 eV off on average (16% of their size). That missed our marks, but beat predicting no change between like cases. The others' mean misses were: HISS 0.36 eV (17%), r²SCAN 0.39 eV (18%). At the Si and Ge of a channel, its barriers counted from H₂ in the gas were on average 0.33 eV too low (21%), and its energies to free an H atom 0.48 eV too high (18%). Some of the measured barriers count from H₂ dissolved in the oxide, which could move that first error by 0.1 eV (6%) either way. Those are all in Si, SiGe, SiC or SiO₂, and no other material's, passivant's or step's energy was checked."], "members": [{"member": "0%: a dangling bond on N, backed by two Si, with Si", "note": "In HSE06 and r²SCAN H237 starts on Si4 alone, and not midway in a bond.", "HSE06": 0.68, "HISS": 0.76, "r²SCAN": 0.71}, {"member": "25%: a dangling bond on N, backed by two Si, with Si₀.₇₅Ge₀.₂₅", "note": "In HSE06 and r²SCAN H237 starts on Si4 alone, and not midway in a bond.", "HSE06": 0.66, "HISS": 0.74, "r²SCAN": 0.7}], "agreement": {"margin": 0.05, "all methods": {"on_each_member's_sign": {"agree": 2, "disagree": 0}, "on_each_pair's_order": {"agree": 0, "disagree": 0, "too_close_to_tell": 1}}, "HISS against HSE06": {"on_each_member's_sign": {"agree": 2, "disagree": 0}, "on_each_pair's_order": {"agree": 0, "disagree": 0, "too_close_to_tell": 1}, "mean_difference": 0.08, "mean_absolute_difference_as_percent_of_the_mean_size": 11.9, "mean_absolute_difference_in_changes_between_members_as_percent_of_their_mean_size": null}, "r²SCAN against HSE06": {"on_each_member's_sign": {"agree": 2, "disagree": 0}, "on_each_pair's_order": {"agree": 0, "disagree": 0, "too_close_to_tell": 1}, "mean_difference": 0.035, "mean_absolute_difference_as_percent_of_the_mean_size": 5.2, "mean_absolute_difference_in_changes_between_members_as_percent_of_their_mean_size": null}}}, {"quantity": "the reaction energy, in eV", "methods_and_checks": ["Plane-wave PAW DFT, with waves that fade out about a cutoff of 510 eV and end at 561, the one k-point (¼, ¼, ¼) and 0.01 eV of Gaussian smearing. A learned potential proposed each route, and r²SCAN and HSE06 each relaxed its ends and its elastic band, unless a member's note says otherwise. The other hybrids are single points on HSE06's path, and the other functionals on r²SCAN's. Each member has its own lowest route, so the partner atoms can differ, as well as what the series changes. A route has a start and an end. Each is this route's own local minimum, with the reactants or the products side by side, and their lowest form can lie well under it. A site alone was relaxed once from the clean stack's structure, with no search for lower forms. Against 10 measured activation energies of H₂'s reaction with dangling bonds and of the H's loss, with zero-point terms, HSE06 was 0.35 eV off on average (16% of their size). That missed our marks, but beat predicting no change between like cases. The others' mean misses were: HISS 0.36 eV (17%), r²SCAN 0.39 eV (18%). At the Si and Ge of a channel, its barriers counted from H₂ in the gas were on average 0.33 eV too low (21%), and its energies to free an H atom 0.48 eV too high (18%). Some of the measured barriers count from H₂ dissolved in the oxide, which could move that first error by 0.1 eV (6%) either way. Those are all in Si, SiGe, SiC or SiO₂, and no other material's, passivant's or step's energy was checked."], "members": [{"member": "0%: a dangling bond on N, backed by two Si, with Si", "note": "In HSE06 and r²SCAN H237 starts on Si4 alone, and not midway in a bond.", "HSE06": 0.62, "HISS": 0.64, "r²SCAN": 0.51}, {"member": "25%: a dangling bond on N, backed by two Si, with Si₀.₇₅Ge₀.₂₅", "note": "In HSE06 and r²SCAN H237 starts on Si4 alone, and not midway in a bond.", "HSE06": 0.62, "HISS": 0.63, "r²SCAN": 0.51}], "agreement": {"margin": 0.05, "all methods": {"on_each_member's_sign": {"agree": 2, "disagree": 0}, "on_each_pair's_order": {"agree": 0, "disagree": 0, "too_close_to_tell": 1}}, "HISS against HSE06": {"on_each_member's_sign": {"agree": 2, "disagree": 0}, "on_each_pair's_order": {"agree": 0, "disagree": 0, "too_close_to_tell": 1}, "mean_difference": 0.015, "mean_absolute_difference_as_percent_of_the_mean_size": 2.4, "mean_absolute_difference_in_changes_between_members_as_percent_of_their_mean_size": null}, "r²SCAN against HSE06": {"on_each_member's_sign": {"agree": 2, "disagree": 0}, "on_each_pair's_order": {"agree": 0, "disagree": 0, "too_close_to_tell": 1}, "mean_difference": -0.11, "mean_absolute_difference_as_percent_of_the_mean_size": 17.7, "mean_absolute_difference_in_changes_between_members_as_percent_of_their_mean_size": null}}}]}